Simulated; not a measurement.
{"fragment": "CH3CH2CHC", "formula": "C4H6", "face": "ScSi(010)", "about": "Part of a network of reactions for the thermal atomic layer deposition of ScSi on itself. The slab was cut from the crystal at rev-vdW-DF2's lattice (a = 3.975, b = 9.870, c = 3.658 Å), and is 7.6 Å thick, with its lowest 50% of atoms held and Sc and Si outermost. In rev-vdW-DF2 it had the lowest surface energy of 26 endings of 9 low-index faces that aren't polar, each in its smallest cell, at chemical potentials midway between those of the film's equilibria with its two neighbouring solids. In rev-vdW-DF2's tests of this slab with Cl, CO and an adatom, a finer k-mesh than the energies' moved an energy of adsorption by up to 0.01 eV (0.6%), a wider cell (where the site was the same) by 0.007 eV (0.3%), and more held layers by 0.02 eV (1.1%), where the percentages are of those energies' mean size. Its low work function can bring the program's warning of density in the vacuum, but 7.5 Å more vacuum moved the energies of HN(CH₃)₂, CH₃ and Br by at most 0.001 eV (0.1% of their binding).", "method": "Plane-wave PAW DFT. rev-vdW-DF2 made the structures and vibrations, from starts that learned potentials proposed, and r²SCAN+rVV10, optB88-vdW and RPBE are single points on those structures. optB88-vdW is close kin to rev-vdW-DF2, so their agreement shows little, and RPBE has no dispersion, so it binds large fragments too weakly. A star marks what is adsorbed. Each fragment is alone in its cell on a clean face, where a film that grows is crowded and rough. Energies are electronic, with no zero-point energy unless they say so. The slab is Sc32Si32, with its lowest 32 atoms held, in a cell of 1.16 nm² by 25 Å, with a dipole correction. Its k-mesh is 2×2 shifted for structures and 3×3 for energies, which are extrapolated from a Gaussian smearing of 0.2 eV. Each energy had a search for lower electronic states. rev-vdW-DF2's also tested for a magnet, and the other methods have spin only where it found one. Free molecules and solids were relaxed in rev-vdW-DF2 too, in cells and meshes of their own, and each method has one cutoff for them and the slab. Atoms count as bonded within 1.22 times the sum of their covalent radii plus 0.1 Å, and hollows of different stacking aren't told apart. Wavenumbers are with the slab held still, so by the reduced mass the stretch of a bond to one of its atoms is too low, by up to about half where that atom is much the lighter.", "search": "The learned potential PET-MAD relaxed 112 starts, which were made by docking it at random sites. It then tried 64 changes to the lowest. Another learned potential relaxed 144 more starts. DFT relaxed 5 of the proposed structures.", "known_errors": ["Against 9 binding energies of H, O and small molecules on Ru, Rh and Ir, derived from measurements, the mean absolute error was 0.33 eV (29% of the mean size) in rev-vdW-DF2, 0.49 (43%) in r²SCAN+rVV10, 0.33 (29%) in optB88-vdW and 0.29 (25%) in RPBE. In rev-vdW-DF2, all of them were too strong. RPBE's error is mostly that of NH₃ and two alkanes, which it binds too weakly or not at all. In rev-vdW-DF2, 7 differences between them of over 0.2 eV (0.61 on average) were 25% off, and 100% had the right sign. So rev-vdW-DF2 missed our pass mark (0.2 eV and 25%, with differences under 50% off and 85% right in sign). Trends between faces are barely tested. No measured case had a halogen, a precursor or a large ligand, or was on Mo or a compound.", "A random 75 early fragments were searched again, about three times as hard and from another seed. In rev-vdW-DF2 that found a state over 0.1 eV lower (3% of a mean formation energy) in 6 of them, by at most 0.8 eV. The larger ones among them had had about 50 to 65 starts on PET-MAD, where later ones have 112."], "formation_energy_eV": {"reaction": "4 CH4(g) → CH3CH2CHC* + 5 H2(g)", "rev-vdW-DF2": 3.42, "r²SCAN+rVV10": 3.83, "optB88-vdW": 3.33, "RPBE": 4.66, "range": "1.33 eV, 35% of their mean size (0.50 eV without RPBE)", "signs": "agree"}, "in_rev-vdW-DF2": {"bonded": "C to 3 Sc and 1 Si; C to 2 Sc; H to 1 Sc (×2); C to 1 Sc", "bonds_to_the_slab_Å": {"C1–Si(s)": [1.88], "C1–Sc(s)": [2.36, 2.52, 2.66], "C2–Sc(s)": [2.39, 2.46], "H3–Sc(s)": [2.25], "C4–Sc(s)": [2.72], "H5–Sc(s)": [2.23]}, "own_bonds_Å": {"C1–C2": 1.48, "C2–C4": 1.52, "C4–C7": 1.53}, "bader_charge_e": -2.06, "bader_charges_e": {"C1": -1.51, "C2": -0.37, "C4": 0.03, "C7": 0.02}, "work_function_eV": {"clean": 2.93, "with_it": 3.0}, "d_band_centre_of_the_bonded_atoms_when_clean_eV": 1.38, "largest_move_of_a_slab_atom_Å": 0.49, "wavenumbers_cm-1": "62 73 140 179 201 238 326 346 443 603 698 757 893 999 1052 1056 1090 1200 1255 1309 1357 1439 1443 1483 2592 2596 2869 2931 2995 3010", "poses_and_their_eV_above_it_on_the_structures_mesh": [["C to 3 Sc and 1 Si; C to 2 Sc; H to 1 Sc (×2); C to 1 Sc", 0.0], ["C to 3 Sc and 1 Si; C to 2 Sc; H to 1 Sc (×2); C to 1 Sc", 0.02], ["C to 3 Sc and 1 Si; C to 2 Sc; H to 1 Sc; C to 1 Sc", 0.05], ["C to 2 Sc and 1 Si; C to 1 Sc (×2); H to 1 Sc", 0.25], ["C to 2 Sc and 1 Si; C to 1 Sc", 0.33]], "structure_Å": "C1 0.00 0.00 0.95; C2 0.84 -0.93 1.73; H3 0.35 -1.84 2.18; C4 1.79 -0.37 2.78; H5 2.59 0.29 2.31; H6 1.26 0.37 3.42; C7 2.48 -1.43 3.63; H8 3.00 -2.16 2.99; H9 3.22 -0.98 4.31; H10 1.74 -1.97 4.23; Si(s) 0.09 -0.23 -0.91; Sc(s) -0.08 2.21 0.12; Sc(s) 2.53 -0.29 0.16; Sc(s) -2.36 -0.23 0.10; Sc(s) 0.38 -2.71 0.10"}, "run_times": ["a search for a fragment's poses with the learned potential PET-MAD (74 atoms): 533 s on 16 vCPUs (AMD EPYC).", "relaxations with a learned potential, and not DFT (74 atoms): 26 s on one shared H100.", "rev-vdW-DF2 relaxation of a slab, 6 runs (64 to 74 atoms): 66 to 219 s each on 16 vCPUs (AMD EPYC, Intel Xeon).", "rev-vdW-DF2 single point on a slab, with a search for lower electronic states, 3 runs (64 to 74 atoms): 26 to 699 s each on 16 vCPUs (AMD EPYC, Intel Xeon).", "r²SCAN+rVV10 single point on a slab, with a search for lower electronic states, 2 runs (64 to 74 atoms): 99 to 165 s each on 16 vCPUs (AMD EPYC, Intel Xeon).", "optB88-vdW single point on a slab, with a search for lower electronic states, 2 runs (64 to 74 atoms): 34 to 132 s each on 16 vCPUs (AMD EPYC, Intel Xeon).", "RPBE single point on a slab, with a search for lower electronic states, 2 runs (64 to 74 atoms): 48 to 111 s each on 16 vCPUs (Intel Xeon).", "rev-vdW-DF2 force constants of an adsorbate by finite differences in the DFT code, 2 runs (74 atoms): 296 to 327 s each on 16 vCPUs (AMD EPYC)."]}